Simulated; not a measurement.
{"formula": "LiBaYO3", "space_group": "Cmcm", "property": "refractive index and optical absorption", "method": {"name": "r²SCAN by independent particles, moved to HSE06's gap, without excitons, local fields, phonons or spin–orbit coupling", "program": "dft", "known_error": "In our tests on 54 crystals with direct gaps over 1.2 eV, it missed the refractive index measured below the gap by 3% on average, while Abbe numbers were about a quarter too high, and absorption near the edge was often only half the measured."}, "notes": ["Coordinates of k are in the reciprocal axes of the conventional cell.", "The remaining notes are on the crystal's structure and ground state.", "The gap in r²SCAN is typically 20 to 30% too narrow, by our tests."], "values": {"refractive_index_at_long_wavelengths": 1.89, "electronic_permittivity": 3.58, "refractive_index_at_589_nm": 1.92, "refractive_index_at_589_nm_by_polarisation": {"along a": 1.95, "along b": 1.92, "along c": 1.9}, "birefringence_at_long_wavelengths": 0.044, "birefringence_at_589_nm": 0.047, "abbe_number": 41, "onset_of_direct_absorption_at_1_per_μm_eV": 4.92, "onset_above_band_gap_eV": 0.38, "onset_of_direct_absorption_at_10_per_μm_eV": 6.46, "direct_absorption_at_589_nm_per_μm": 0, "efficiency_of_an_ideal_solar_cell_0.5_μm_thick_by_direct_absorption_percent": 0.0}, "structure": {"cell": {"a": 3.493, "b": 11.557, "c": 8.696}, "sites": [["Li", "4c", 0, 0.4677, 0.25], ["Ba", "4c", 0, 0.7408, 0.25], ["Y", "4a", 0, 0, 0], ["O", "4c", 0, 0.056, 0.25], ["O", "8f", 0, 0.3802, 0.0668]], "relaxed_in": "r²SCAN", "starting_structure": "a calculated one from the Alexandria database"}, "ground_state": {"method": "r²SCAN", "program": "dft", "energy_above_hull_meV_per_atom": 0, "magnetic_order": "none"}, "notes_on_the_results": {"notes": ["Every transition is moved up by 0.96 eV, which makes the least direct gap 4.74 eV, as in HSE06. The band gap in HSE06 is 4.54 eV, and without phonons nothing is absorbed between the two.", "The transition across r²SCAN's least direct gap, at the zone-boundary point k = (0, 1, 0), is weak: its Kane energy 2|p|²/m is 0.28 eV, as a mean over polarisations (0.00 along a, 0.00 along b and 0.83 along c). The first transition at that point whose mean Kane energy is 1 eV or more lies 1.84 eV higher.", "Some polarisation reaches 1 per μm at 4.79 eV, and at 5.03 eV all of them do, a spread of 0.24 eV. By axis, it is first reached at 4.90 eV along a, 5.03 eV along b and 4.79 eV along c.", "Up to 12 eV, the mean ε₂, smoothed by 0.1 eV, has a peak of 5.9 at 9.2 eV.", "The onsets share the error of HSE06's gap. In our tests on crystals other than halides to which it gave 4 to 6 eV, HSE06 missed 14 measured band gaps by 0.4 eV on average, nearly always too narrow, and 28 edges of absorption by as much, either way."]}, "run_times": {"this_property": ["HSE06 single point (12 atoms, 48 k-points): 9 s on 16 vCPUs (AMD EPYC).", "r²SCAN single point with independent-particle optics (12 atoms, 96 k-points, 100 bands, k·p interpolation between the k-points): 34 s on 4 vCPUs (AMD EPYC).", "r²SCAN single point with independent-particle optics (12 atoms, 96 k-points, 1 k-point for the optics, 42 empty bands): 12 s on 4 vCPUs (AMD EPYC).", "Together these used 5.5 vCPU-minutes."]}}